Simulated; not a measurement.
{"formula": "CaZn(AsO4)(OH)", "space_group": "P2_12_12_1", "property": "electric field gradients and quadrupole couplings", "method": {"name": "r²SCAN", "program": "dft", "known_error": "In our tests on 74 crystals, 83 quadrupole couplings of various elements lay typically 10% from the measured ones, and within 25% four times in five, though small ones can be far off."}, "notes": ["The gradients are for atoms at rest. Vzz is the tensor's principal value of largest size. A coupling is the size of eQVzz/h, for the isotope's tabulated quadrupole moment Q (Stone, IAEA, INDC(NDS)-0833, 2021). A site's number counts its element's sites in the structure's order.", "Our tests had no ²H. Where water or a CH₃, NH₃ or NH₄ group turns, a measured coupling is an average, and can be far smaller.", "The remaining notes are on the crystal's structure and ground state.", "The gap in r²SCAN is typically 20 to 30% too narrow, by our tests."], "caution": "Some of these results are doubtful; see the notes after them.", "values": {"sites": {"Ca": {"Vzz_1e21_V_per_m2": -3.08, "asymmetry": 0.27, "isotope": "43Ca", "quadrupole_coupling_size_MHz": 3.04, "highest_NQR_line_MHz": 0.645}, "Zn": {"Vzz_1e21_V_per_m2": -9.5, "asymmetry": 0.21, "isotope": "67Zn", "quadrupole_coupling_size_MHz": 28.0, "highest_NQR_line_MHz": 8.34}, "H": {"Vzz_1e21_V_per_m2": 3.44, "asymmetry": 0.02, "isotope": "2H", "quadrupole_coupling_size_MHz": 0.238, "highest_NQR_line_MHz": 0.179}, "As": {"Vzz_1e21_V_per_m2": 3.09, "asymmetry": 0.98, "isotope": "75As", "quadrupole_coupling_size_MHz": 23.3, "highest_NQR_line_MHz": 13.3}, "O1": {"Vzz_1e21_V_per_m2": 9.37, "asymmetry": 0.34, "isotope": "17O", "quadrupole_coupling_size_MHz": 5.8, "highest_NQR_line_MHz": 1.7}, "O2": {"Vzz_1e21_V_per_m2": 12.6, "asymmetry": 0.16, "isotope": "17O", "quadrupole_coupling_size_MHz": 7.79, "highest_NQR_line_MHz": 2.32}, "O3": {"Vzz_1e21_V_per_m2": 12.3, "asymmetry": 0.07, "isotope": "17O", "quadrupole_coupling_size_MHz": 7.62, "highest_NQR_line_MHz": 2.28}, "O4": {"Vzz_1e21_V_per_m2": 13.3, "asymmetry": 0.04, "isotope": "17O", "quadrupole_coupling_size_MHz": 8.23, "highest_NQR_line_MHz": 2.47}, "O5": {"Vzz_1e21_V_per_m2": 12.8, "asymmetry": 0.17, "isotope": "17O", "quadrupole_coupling_size_MHz": 7.92, "highest_NQR_line_MHz": 2.36}}}, "structure": {"cell": {"a": 5.921, "b": 7.495, "c": 9.03}, "sites": [["Ca", "4a", 0.0239, 0.1308, 0.1718], ["Zn", "4a", 0.2423, 0.2643, 0.5062], ["H", "4a", 0.0215, -0.0061, 0.4796], ["As", "4a", 0.0172, 0.6239, 0.6766], ["O", "4a", 0.0082, 0.1078, 0.4271], ["O", "4a", 0.0108, 0.948, 0.9425], ["O", "4a", 0.0915, 0.7929, 0.5622], ["O", "4a", 0.2309, 0.1519, 0.7324], ["O", "4a", 0.2433, 0.6035, 0.791]], "relaxed_in": "r²SCAN", "starting_structure": "a measured one from the Crystallography Open Database"}, "ground_state": {"method": "r²SCAN", "program": "dft", "energy_above_hull_meV_per_atom": 0, "magnetic_order": "none"}, "notes_on_the_results": {"notes": ["By Löwdin's projections, As's p orbital along the axis of Vzz holds 0.68 electrons, and the two across it 0.67 each on average. These counts move charge from anions to cations, so they compare only between sites with like neighbours, and to about 0.03 electron. In our tests an imbalance of under 0.2 electron followed the gradient poorly.", "Where the asymmetry is near 1, Vzz's sign and axis say little."]}, "run_times": {"this_property": ["r²SCAN single point with electric field gradients (36 atoms, 96 k-points): 22 s on 16 vCPUs (AMD EPYC).", "r²SCAN single point (36 atoms, 96 k-points): 36 s on 16 vCPUs (AMD EPYC).", "Together these used 15 vCPU-minutes."]}}